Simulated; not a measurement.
{"title": "Selective deposition: a molecule's loss from a full layer of BuPO₃H₂ [butylphosphonic acid] on amorphous Al₂O₃ with 7.2 OH per nm², by heat", "notation": "A star marks what is bound to the surface. Where an atom or a bond is called the face's, it may be the layer's.", "scope": "Only a few sorts of loss were searched, and “the by-product” is whatever leaves the layer. The molecule's going back as it came isn't among them. A step that takes a proton of the face's was tried only for a molecule with one nearby. No other isomer of what leaves was searched.", "series": [{"series": "Selective deposition: a molecule's loss from a layer of BuPO₃H₂ [butylphosphonic acid] on each surface, by heat", "what_changes": "the surface"}, {"series": "Selective deposition: a molecule's loss from a layer of each inhibitor on amorphous Al₂O₃ with 7.2 OH per nm², by heat", "what_changes": "the inhibitor"}], "method": {"slab": "The slab was cut from a glass that the learned potential PET-MAD-S 1.6 quenched from the melt, and that r²SCAN+rVV10 relaxed to zero stress. Its lower part is held, and carries three split water molecules. That potential placed the water, and annealed the slab, and r²SCAN+rVV10 then chose among several forms. It carries a layer of PC₄H₁₀O₃ from BuPO₃H₂, held by O–Al bonds, in place of some of the face's OH (BuPO₃H₂ + OH* → PC₄H₁₀O₃* + H₂O), with 6 in the cell, or 5.4 per nm². Learned potentials proposed that packing, and it's full by our own criterion. For each sort of loss up to three molecules were tried, from the half that the potential finds better held (or the nearest pairs, for a disulfide), and the easiest is given. A weaker one may go sooner, and the last ones later. For this record DFT relaxed all but the 52 held atoms of the slab's 207 (Al₃₆P₆C₂₄H₆₈O₇₃), in a periodic cell of 10.36 by 10.70 Å at 90° (1.11 nm²) that is 35 Å high.", "dft": "Plane-wave PAW DFT, with a cutoff of 540 eV (around which the plane waves fade out), the Γ point alone, Gaussian smearing of 0.01 eV and a dipole correction. Each gas is one molecule in a box, at the same cutoff. Structures were converged on r²SCAN+rVV10's own forces, to 0.03 eV/Å unless a doubt says otherwise, by our optimiser, in which a learned potential only chooses the next point. Each energy is then a single point with a search for lower electronic states, magnetic ones included. The values in HSE06-D3(BJ), optB88-vdW, rev-vdW-DF2 and ωB97M-V are such single points on r²SCAN+rVV10's structures, and not those methods' own minima or saddles.", "search_for_reactions": "The sorts of reaction were chosen by rule, from the molecule's groups and the face's sites. Each was searched with the potential PET-MAD (PET-MAD-S 1.6, learned from r²SCAN without spin), with D3(BJ) added, from many conformers at a few sites of each kind, by climbing from half-made bonds and by driving them. DFT followed the likeliest paths of the likeliest sorts, going by their tops and by how firmly their products are held. A product is its own path's, where one was joined, and a lower one may lie at another site. No barrier was searched for between the layer and a path's own start. A lower path, or another reaction altogether, may exist.", "states": "All of these are r²SCAN+rVV10's, unless a key names another method. An atom's number is its place in the cell, and a bonded neighbour is any atom within about 1.3 times the sum of the covalent radii, which at a saddle can be a mere contact. A slab's gap and edges are those of the whole thin slab at its k-points, surface states and underside included, so they aren't the material's own. Where a molecule has no bound empty level, its LUMO is a state of its box. The dipole is the whole cell's, and is positive where its positive end is on top. Positions are those of the molecule and the atoms that hold it, with the vacuum along +z."}, "known_errors": ["This method's transition states missed our check against measurements: r²SCAN+rVV10 put 18 of 19, mostly of small molecules on silicon and metals, lower against the gas than experiments do, and was off by 0.38 eV on average (76% of their mean size, or 3.7 decades in a rate at 250 °C), and rev-vdW-DF2 by 0.30 eV (59%). A second check judged r²SCAN+rVV10's mean errors by pass marks that we fixed beforehand. Its measurements are mostly of small molecules, and its desorptions mostly of weakly bound ones, near 200 K. The 55 free-energy barriers to desorption from metals were 22% off, mostly too high, which passes, but is no better than guessing one value for all (rev-vdW-DF2 was 30% off, mostly too low, and misses). Without Au and Ag r²SCAN+rVV10's error is 32%, which would miss. The 31 on bare oxides and graphite were 18% off, which passes (rev-vdW-DF2 was 29% off, and misses). The 20 prefactors of desorption were 1.5 decades off, mostly too high, which only just passes, but is no better than guessing one value for all. The 16 free-energy barriers to a first reaction on metals were 26% off, mostly too low, which misses (rev-vdW-DF2 was 26% off, mostly too low, and misses). The 14 free-energy barriers to a layer's decomposition on metals were 51% off, mostly too high, which misses, and is no better than guessing one value for all (rev-vdW-DF2 was 50% off, and misses). The worst was four times too high, in a perfect layer that left its fragments no free site, and 3 more layers gave no value. The 10 chances that a precursor reacts at a collision were 4.2 decades off, too high in 8, which misses, and is no better than guessing one value for all (rev-vdW-DF2 was 4.0 decades off, too high in 8, and misses). About half of those references are our estimates from the dose that saturates a face, whereas the calculation is for its best site. The 12 chances that H₂ or CH₄ reacts at a collision with a metal were 1.6 decades off, too high in 12, which passes (rev-vdW-DF2 was 1.0 decades off, too high in 10, and passes). The 43 full layers' densities were 27% off, which misses. On metals the outcome was right for 42 of 43 molecules that react on heating, and 18 of 27 that leave whole, which misses. Another 5 of its slowest cases hadn't ended. No rate was checked for a precursor of Mo, Ru or Hf, on a native oxide, or for any precursor on a layer.", "Outside the rates, energies are electronic ones, extrapolated to no smearing, with no zero-point, thermal or entropy terms and no spin–orbit coupling. They hold for this slab and coverage, and the slab's size wasn't varied for this case.", "The layer is one small, perfect patch, and its neighbours' rearranging adds noise to every energy. A molecule beside a gap, a step or an earlier loss may go much sooner. One that has made further bonds to the face or to its neighbours, which this layer leaves out, may go much later.", "These are calculated steps on ideal slabs, and no forecast of whether or where a film grows, even where the methods agree. A rule that we built on such steps called 22 of 50 published cases of selective deposition rightly (44%), where always saying “no selectivity” gets 25.", "The Al₂O₃ slab isn't in its lowest form. The values here count from the slab as it was prepared, unless they say otherwise."], "doubts": ["This is one patch of 1.1 nm² of one glass, whose sites differ from each other and from other patches'.", "Some of these results are doubtful; see the notes after them."], "reactions": [{"sort": "desorption of a molecule that has taken a proton back", "equation": "BuPO₃H₂* → BuPO₃H₂", "reacting_bonds": {"where_the_product's_search_began": "from its site, for the second molecule that was tried", "bonds_to_break": ["O125–Al87"]}, "outcome": "No path for this step was found, so the barrier is unknown. The search ended thus: “The path has a hump, at which no saddle was found.” The product is the lowest that a separate search with the potential found, relaxed by DFT. The molecule has only to desorb, and the structure that would stand in for its top lies far below the products, so the step is taken to be uphill all the way.", "values": [{"quantity": "reaction energy with the by-product in the gas, from the surface before it", "eV": {"r²SCAN+rVV10": 1.91, "HSE06-D3(BJ)": 1.85, "optB88-vdW": 1.87, "rev-vdW-DF2": 1.57, "ωB97M-V": 1.92}, "agreement": "The slab's 5 methods with dispersion agree on the sign, and span 0.35 eV, or 18% of r²SCAN+rVV10's value."}], "states": [{"state": "the surface after the step", "is": "a minimum", "bonded_neighbours_Å": {"Al87": "O195 1.75, O143 1.76, O179 1.77, O79 1.78"}, "bader_charges_e": {"Al87": 2.61}, "gap_eV": {"r²SCAN+rVV10": 4.03, "HSE06-D3(BJ)": 5.0}, "band_edges_from_the_vacuum_eV": {"r²SCAN+rVV10": {"highest_filled": -6.23, "lowest_empty": -2.2}, "HSE06-D3(BJ)": {"highest_filled": -6.99, "lowest_empty": -1.99}}, "dipole_e_Å": -0.31}, {"state": "the leaving gas", "is": "a molecule of PC₄H₁₁O₃", "bonded_neighbours_Å": {"O125": "P122 1.47"}, "bader_charges_e": {"O125": -1.54}, "homo_lumo_gap_eV": {"r²SCAN+rVV10": 6.81, "HSE06-D3(BJ)": 7.36}}], "positions_Å": {"the surface after the step": "O79 5.78 4.66 14.92; Al87 6.17 4.41 16.65; O143 6.91 5.93 17.15; O179 6.74 2.86 17.28; O195 4.48 4.34 17.10"}}], "other_sorts_that_were_searched": [{"sort": "leaving with a proton of the face's", "equation": "C₄H₁₀O₃P* + H* → BuPO₃H₂", "outcome": "The potential ranked it behind those above, so DFT didn't follow it."}, {"sort": "loss of its tail with a proton of the face's", "equation": "C₄H₁₀O₃P* + H* → C₄H₁₀ + HO₃P*", "outcome": "The potential ranked it behind those above, so DFT didn't follow it."}], "rates": {"about": "Rates are by transition-state theory, from each named method's energies on r²SCAN+rVV10's structures, with a value for each temperature. The spread is the range of the methods' logarithms. rev-vdW-DF2 and optB88-vdW are close kin, so their agreement shows little. Gases are ideal, with their translation, rigid rotation, symmetry number and spin. Calculated vibrations are r²SCAN+rVV10's harmonic ones, of the whole molecule and of the surface's light atoms that it engages. A small imaginary one counts as real, and any under 50 cm⁻¹ is raised to that. Every site is taken to cover 0.2 nm², to match the calculated one, to ignore its neighbours and to trap each molecule that strikes it while it's empty. Desorption follows from that by detailed balance. “At once” marks a constant over kT/h, about 10¹³ s⁻¹, where this theory fails and no spread is given. A reaction's rate is how fast an unreacted site is converted for good, if that were its only reaction. A layer's group that leaves as a molecule counts as lost only once it's in the gas. Tunnelling, other conformers and a weakly bound molecule's free gliding are left out, so the spread isn't the whole error. These are single steps on an ideal face, and not rates of growth.", "celsius": [150, 250, 350, 450], "reactions": [{"equation": "BuPO₃H₂* → BuPO₃H₂", "note": "Its energy is taken to rise all the way to its products, with no transition state.", "vibrations": "calculated", "log10_rate_per_site_per_second": {"r²SCAN+rVV10": [-1.6, 2.7, 5.7, 7.8], "rev-vdW-DF2": [2.4, 6.0, 8.4, 10.1], "optB88-vdW": [-1.1, 3.1, 6.0, 8.1], "HSE06-D3(BJ)": [-1.0, 3.3, 6.1, 8.2], "ωB97M-V": [-1.8, 2.6, 5.5, 7.7], "spread": [4.2, 3.4, 2.9, 2.4]}}]}, "notes_on_the_results": {"doubts": ["The layer is crowded, in that its weakest molecule gains 0.4 eV less than a lone one in r²SCAN+rVV10. Any one molecule's loss can relieve that, so a fast loss may only thin the layer."]}, "run_times": ["r²SCAN+rVV10 relaxation, with the learned potential PET-MAD choosing the steps, 2 runs (188 to 207 atoms): 77 to 165 s each on 16 vCPUs (AMD EPYC, Intel Xeon).", "r²SCAN+rVV10 single point, with a search for lower electronic states, 4 runs (188 to 207 atoms): 57 to 121 s each on 16 vCPUs (AMD EPYC, Intel Xeon).", "search for the step's paths with the learned potential PET-MAD and D3(BJ), 3 runs (207 atoms): 3,104 to 11,549 s each on 32 vCPUs (Intel Xeon).", "r²SCAN+rVV10 search for saddles and their ends in the DFT code, with the learned potential PET-MAD choosing the steps (207 atoms): 1,596 s on 16 vCPUs (AMD EPYC).", "search for the lowest product with the learned potential PET-MAD and D3(BJ) (207 atoms): 772 s on 32 vCPUs (Intel Xeon).", "r²SCAN+rVV10 relaxation of a molecule in the DFT code, with the learned potential PET-MAD choosing the steps (19 atoms): 46 s on 8 vCPUs (Intel Xeon).", "r²SCAN+rVV10 single point of a molecule in the DFT code, with a search for lower electronic states (19 atoms): 74 s on 8 vCPUs (AMD EPYC).", "r²SCAN+rVV10 search near a path's top in the DFT code, with the learned potential PET-MAD choosing the steps (207 atoms): 171 s on 16 vCPUs (AMD EPYC).", "rev-vdW-DF2 single point, with a search for lower electronic states, 3 runs (188 to 207 atoms): 45 to 112 s each on 16 vCPUs (AMD EPYC, Intel Xeon).", "optB88-vdW single point, with a search for lower electronic states, 3 runs (188 to 207 atoms): 48 to 80 s each on 16 vCPUs (AMD EPYC, Intel Xeon).", "HSE06-D3(BJ) single point, with a search for lower electronic states, 3 runs (188 to 207 atoms): 320 to 408 s each on 16 vCPUs (Intel Xeon).", "ωB97M-V single point, with a search for lower electronic states, 3 runs (188 to 207 atoms): 628 to 919 s each on 16 vCPUs (AMD EPYC, Intel Xeon).", "rev-vdW-DF2 single point of a molecule in the DFT code, with a search for lower electronic states (19 atoms): 70 s on 8 vCPUs (AMD EPYC).", "optB88-vdW single point of a molecule in the DFT code, with a search for lower electronic states (19 atoms): 72 s on 8 vCPUs (AMD EPYC).", "HSE06-D3(BJ) single point of a molecule in the DFT code, with a search for lower electronic states (19 atoms): 42 s on 16 vCPUs (AMD EPYC).", "ωB97M-V single point of a molecule in the DFT code, with a search for lower electronic states (19 atoms): 140 s on 16 vCPUs (Intel Xeon).", "r²SCAN+rVV10 force constants by finite differences in the DFT code (19 atoms): 676 s on 8 vCPUs (AMD EPYC).", "r²SCAN+rVV10 force constants by finite differences in the DFT code, 2 runs (207 atoms): 562 to 610 s each on 16 vCPUs (AMD EPYC)."]}